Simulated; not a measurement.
{"formula": "Pd14CuIn", "space_group": "Amm2", "property": "magnetic ground state among collinear orders", "method": {"name": "r²SCAN", "program": "dft", "known_error": "On metals with no moment on V to Ni or in an f shell in our tests, it told rightly whether a magnet has a net moment or is an antiferromagnet in 4 of 7, gave moments to 7 of 18 that have no magnetic order, and made weak magnets' moments several times too large. Its competing phases and elements may have used any of our builds. Put on one zero, their energies agreed within 0.13 meV per atom in nine of ten, but about one magnetic run in fifty ended in another state."}, "notes": ["The moments are spins alone, and a site's is that within a sphere whose radius is about 0.4 of its atom's shortest bond.", "A label such as Pd1 counts that element's sites, in the structure's order."], "caution": "Some of these results are doubtful; see the notes after them.", "structure": {"cell": {"a": 9.075, "b": 5.555, "c": 9.54}, "sites": [["Pd", "2a", 0, 0, 0], ["Pd", "2a", 0, 0, 0.5004], ["Pd", "4c", 0.2484, 0, 0.1676], ["Pd", "4c", 0.2526, 0, 0.669], ["Pd", "4d", 0, 0.249, 0.7505], ["Pd", "4e", 0.5, 0.25, 0.0874], ["Pd", "8f", 0.2534, 0.2474, 0.9173], ["Cu", "2b", 0.5, 0, 0.8362], ["In", "2b", 0.5, 0, 0.3362]], "relaxed_in": "r²SCAN", "starting_structure": "a calculated one from the Alexandria database"}, "values": {"magnetic_order": "ferromagnetic", "kind_of_order_is_decided_in_this_method": false, "net_moment_μB_per_formula_unit": 3.41, "magnetisation_T": 0.17, "site_moments_μB": {"Pd1": 0.31, "Pd2": 0.36, "Pd3": 0.24, "Pd4": 0.27, "Pd5": 0.38, "Pd6": 0.15, "Pd7": 0.21}, "spin_polarisation_at_fermi_level_percent": -59, "list_of_orders": [{"order": "parallel spins", "energy_meV_per_magnetic_atom": 0}, {"order": "spins opposed in all of the Pd7–Pd7 pairs at 4.48 Å (0.2 μB on only 6/7 of the Pd)", "energy_meV_per_magnetic_atom": 2.9}, {"order": "no moments", "energy_meV_per_magnetic_atom": 6.5}]}, "ground_state": {"method": "r²SCAN", "program": "dft", "energy_above_hull_meV_per_atom": 31}, "notes_on_the_results": {"notes": ["By their coarse meshes of k-points, the list's energies can be several meV off.", "The polarisation is averaged over about 0.1 eV, and is negative since it favours the minority spin.", "The magnetic order is undecided, since the lowest states are too close to rank with confidence. One of them has opposed spins and no net moment, and the values are for another. DFT often gives a metal weak moments that the real one lacks, so this one's may not be real.", "This is the lowest state found from 11 collinear starts. The list's distances and energies, per magnetic atom, are from rougher runs with fewer k-points, on the structure relaxed from parallel spins. With the full k-points, and relaxed only where that promised a gain, the best other state lies 2.7 meV per magnetic atom higher. The atoms that count as magnetic here are 6/7 of the Pd."]}}